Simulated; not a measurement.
{"formula": "Pb3(AsO4)2", "space_group": "R-3m", "property": "refractive index and optical absorption", "method": {"name": "r²SCAN with spin–orbit coupling, by independent particles, with the shift that would give HSE06's gap without the coupling, and without excitons, local fields or phonons", "program": "dft", "known_error": "In our tests it missed 15 measured gaps of compounds of Tl, Pb or Bi by 0.4 eV on average, mostly too low, and eight refractive indices were 4% too high."}, "notes": ["Each transition is smeared by 0.1 eV, which limits how well an onset is placed.", "The remaining notes are on the crystal's structure and ground state.", "The gap in r²SCAN is typically 20 to 30% too narrow, by our tests.", "With spin–orbit coupling a gap in r²SCAN is usually too narrow, so it needn't be nearer the real one than the gap without."], "structure": {"cell": {"a": 5.658, "c": 20.4}, "sites": [["Pb", "3a", 0, 0, 0], ["Pb", "6c", 0, 0, 0.2069], ["As", "6c", 0, 0, 0.4044], ["O", "6c", 0, 0, 0.3219], ["O", "18h", 0.1703, 0.8297, 0.0989]], "relaxed_in": "r²SCAN", "starting_structure": "a calculated one from the Materials Cloud three-dimensional crystals database, as copied in the data set Massive Atomic Diversity"}, "values": {"refractive_index_at_long_wavelengths": 2.18, "electronic_permittivity": 4.75, "refractive_index_at_589_nm": 2.26, "refractive_index_at_589_nm_by_polarisation": {"across c": 2.24, "along c": 2.29}, "birefringence_at_long_wavelengths": 0.051, "birefringence_at_589_nm": 0.056, "abbe_number": 21, "onset_of_direct_absorption_at_1_per_μm_eV": 4.02, "onset_above_band_gap_eV": 0.14, "onset_of_direct_absorption_at_10_per_μm_eV": 4.59, "direct_absorption_at_589_nm_per_μm": 0, "efficiency_of_an_ideal_solar_cell_0.5_μm_thick_by_direct_absorption_percent": 0.0}, "measured": ["Measured on Pb3(AsO4)2 (P21/c): refractive index 2.14 (at 589 nm)."], "ground_state": {"method": "r²SCAN", "program": "dft", "energy_above_hull_meV_per_atom": 22, "magnetic_order": "none"}, "notes_on_the_results": {"notes": ["Every transition is moved up by 0.76 eV, which without the coupling would make the least direct gap 4.40 eV, as in HSE06. The coupling narrows r²SCAN's least direct gap by 0.39 eV, to 3.26 eV, which the shift makes 4.02 eV. It narrows r²SCAN's band gap by 0.39 eV, and the same change turns the 4.27 eV in HSE06 into 3.88 eV.", "Some polarisation reaches 1 per μm at 4.02 eV, and at 4.11 eV all of them do, a spread of 0.10 eV. By axis, it is first reached at 4.11 eV across c and 4.02 eV along c.", "Up to 11 eV, the mean ε₂, smoothed by 0.1 eV, has peaks of 7.1 at 5.5 eV and 5.3 at 7.4 eV.", "Without the coupling, by the same functional and shift, absorption would reach 1 per μm at 4.40 eV, which is 0.13 eV above its band gap of 4.27 eV; the spread between polarisations would be 0.13 eV; the index at 589 nm would be 2.20; the Abbe number would be 25.2; a film's efficiency would be 0.0%.", "The remaining notes are on the crystal's structure and ground state.", "The crystal lies 22 meV per atom above another structure of this formula, a measured one (COD 8103732) in space group P2_1/c."]}, "run_times": {"this_property": ["r²SCAN single point, 2 runs (13 atoms): 7 s (4×4×4 k-mesh) and 12 s (245 k-points) on 4 vCPUs (AMD EPYC).", "HSE06 single point with band energies (13 atoms, 36 k-points, bands at 5 k-points): 17 s on 16 vCPUs (AMD EPYC).", "r²SCAN+SOC single point with band energies (13 atoms, 4×4×4 k-mesh, with a search for the band edges over many further k-points): 12 s on 16 vCPUs (AMD EPYC).", "r²SCAN+SOC single point with independent-particle optics (13 atoms, 108 k-points, 6,912-point k-mesh for the optics, 202 bands): 8.7 min on 16 vCPUs (AMD EPYC).", "r²SCAN single point with independent-particle optics (13 atoms, 108 k-points, 6,912-point k-mesh for the optics, 101 bands): 54 s on 16 vCPUs (AMD EPYC).", "r²SCAN single point with independent-particle optics (13 atoms, 108 k-points, 101 bands, k·p interpolation between the k-points): 38 s on 4 vCPUs (AMD EPYC).", "Together these used 2.7 vCPU-hours."]}}